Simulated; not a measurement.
{"formula": "C24H20BrNO3", "space_group": "P1", "property": "refractive index and optical absorption", "method": {"name": "r²SCAN+rVV10 by independent particles, moved to HSE06's gap, without excitons, local fields, phonons or spin–orbit coupling", "program": "dft", "known_error": "In our tests on three crystals of molecules or rare-gas atoms the refractive index was 6 to 9% too high, partly because their relaxed cells are denser than the measured ones."}, "notes": ["Local fields, which are strong in a molecule or a molecular ion, would lower the index most along its bonds, and can halve the birefringence, though they hardly changed a carbonate's.", "The onsets rest on HSE06's gap, which is too narrow in such crystals, and leave out excitons, which lower a real edge and so take back much of that error, or reverse it. In our two tests, that gap lay 0.3 and 0.4 eV above the measured edge of absorption.", "Coordinates of k are in the reciprocal axes of the conventional cell.", "The remaining notes are on the crystal's structure and ground state.", "In a crystal of molecules, the gap in r²SCAN+rVV10 was typically 35 to 45% narrower than by G₀W₀ in our tests."], "structure": {"cell": {"a": 7.134, "b": 8.184, "c": 9.341, "alpha": 72.45, "beta": 79.48, "gamma": 71.26}, "sites": [["C", "1a", 0, 0, 0], ["C", "1a", 0.0046, 0.2558, 0.3707], ["C", "1a", 0.0647, 0.4957, 0.6695], ["C", "1a", 0.1068, 0.8536, 0.2514], ["C", "1a", 0.1002, 0.5241, 0.9164], ["C", "1a", 0.1347, 0.9585, 0.1045], ["C", "1a", 0.1572, 0.7719, 0.5241], ["C", "1a", 0.1961, 0.472, 0.7863], ["C", "1a", 0.2091, 0.5087, 0.0309], ["C", "1a", 0.2544, 0.8061, 0.3635], ["C", "1a", 0.3883, 0.0295, 0.6749], ["C", "1a", 0.4014, 0.3977, 0.7732], ["C", "1a", 0.414, 0.4364, 0.0146], ["C", "1a", 0.4646, 0.8489, 0.7445], ["C", "1a", 0.471, 0.1019, 0.5327], ["C", "1a", 0.5117, 0.377, 0.8892], ["C", "1a", 0.6206, 0.7419, 0.6714], ["C", "1a", 0.6275, -0.0054, 0.4596], ["C", "1a", 0.7031, 0.8128, 0.5274], ["C", "1a", 0.805, 0.8309, 0.1857], ["C", "1a", 0.8358, 0.9331, 0.0402], ["C", "1a", 0.8463, 0.5244, 0.4391], ["C", "1a", 0.8841, 0.6935, 0.454], ["C", "1a", 0.9378, 0.793, 0.2924], ["H", "1a", 0.0203, 0.0863, 0.8883], ["H", "1a", 0.0517, 0.8947, 0.5462], ["H", "1a", 0.1574, 0.1728, 0.3637], ["H", "1a", 0.1366, 0.5545, 0.1297], ["H", "1a", 0.2634, 1.01, 0.0733], ["H", "1a", 0.2684, 0.7223, 0.604], ["H", "1a", 0.2653, 0.1138, 0.7301], ["H", "1a", 0.3269, 0.9112, 0.3424], ["H", "1a", 0.3724, 0.6851, 0.3518], ["H", "1a", 0.4007, 0.7903, 0.8553], ["H", "1a", 0.4146, 0.2429, 0.4773], ["H", "1a", 0.4781, 0.3606, 0.6714], ["H", "1a", 0.672, 0.3226, 0.8782], ["H", "1a", 0.6775, 0.6016, 0.7254], ["H", "1a", 0.689, 0.0547, 0.3488], ["H", "1a", 0.6749, 0.7819, 0.2183], ["H", "1a", 0.7309, 0.9624, 0.9588], ["H", "1a", 0.9166, 0.1938, 0.4672], ["H", "1a", 0.9381, 0.2802, 0.2672], ["H", "1a", 0.9398, 0.5805, 0.9271], ["O", "1a", 0.0163, 0.4199, 0.389], ["O", "1a", 0.685, 0.5004, 0.451], ["O", "1a", 0.9641, 0.3911, 0.6912], ["N", "1a", 0.0506, 0.6392, 0.5482], ["Br", "1a", 0.5634, 0.4318, 0.1654]], "relaxed_in": "r²SCAN+rVV10", "starting_structure": "a measured one from the Crystallography Open Database"}, "values": {"refractive_index_at_long_wavelengths": 1.74, "electronic_permittivity": 3.04, "refractive_index_at_589_nm": 1.78, "refractive_index_at_589_nm_by_polarisation": {"at 10° from b": 1.7, "at 26° from a": 1.81, "at 27° from c": 1.84}, "birefringence_at_long_wavelengths": 0.13, "birefringence_at_589_nm": 0.147, "abbe_number": 27, "onset_of_direct_absorption_at_1_per_μm_eV": 5.15, "onset_above_band_gap_eV": 0.04, "onset_of_direct_absorption_at_10_per_μm_eV": 5.23, "direct_absorption_at_589_nm_per_μm": 0, "efficiency_of_an_ideal_solar_cell_0.5_μm_thick_by_direct_absorption_percent": 0.0}, "ground_state": {"method": "r²SCAN+rVV10", "program": "dft", "energy_above_hull_meV_per_atom": 223, "magnetic_order": "none"}, "notes_on_the_results": {"notes": ["Every transition is moved up by 0.87 eV, which makes the least direct gap 5.15 eV, as in HSE06. The band gap in HSE06 is 5.10 eV, and without phonons nothing is absorbed between the two.", "The transition across r²SCAN+rVV10's least direct gap, at a point near k = (0.03, 0.28, 0.03), is weak: its Kane energy 2|p|²/m is 0.33 eV, as a mean over polarisations. The first transition at that point whose mean Kane energy is 1 eV or more lies 0.29 eV higher. But absorption is strong just above that gap, so the transition across the least direct gap doesn't describe the edge.", "The polarisations' onsets lie close together: their spread, from where one reaches 1 per μm to where all do, is 0.07 eV.", "Up to 12 eV, the mean ε₂, smoothed by 0.1 eV, has peaks of 5.4 at 6.0 eV, 0.91 at 7.9 eV and 1.8 at 9.4 eV."]}, "run_times": {"this_property": ["HSE06 single point with band energies (49 atoms, 12 k-points, bands at 8 k-points): 47 s on 16 vCPUs (AMD EPYC).", "r²SCAN+rVV10 single point with independent-particle optics (49 atoms, 48 k-points, 192 bands, k·p interpolation between the k-points): 53 s on 16 vCPUs (AMD EPYC).", "r²SCAN+rVV10 single point with independent-particle optics (49 atoms, 48 k-points, 1 k-point for the optics, 75 empty bands): 44 s on 16 vCPUs (AMD EPYC).", "Together these used 38 vCPU-minutes."]}}